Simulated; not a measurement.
{"series": "Capture at the levels of As_Ga–C_As in zinc-blende GaAs", "what_changes": "the charge", "about": "These values are gathered from the members' own records, and the series may have further members that aren't given here. A pair of members is compared in the methods that have both. The methods disagree on it if two put it in opposite orders, each by more than any stated margin, and it's otherwise too close to tell if one is within that margin. Signs are counted likewise. A percentage is null where the mean size is within the margin. Agreement between methods doesn't show that they're right.", "quantities": [{"quantity": "the level above the valence band, in eV", "methods_and_checks": ["DFT, in supercells of 120 to 224 sites, with the screened hybrid HSE06, r²SCAN with 1/ε∞ of exact exchange (DD-r²SCAN), the middle-range hybrid HISS and plain r²SCAN. Each has its own band edges and its own curves, along the line between the two charges' minima. A small v is a vacancy. HSE06's levels passed their lab check, missing 55 measured ones, mostly in Si, Ge and GaN, by 0.13 eV on average (10% of the gap), while HISS's and r²SCAN's failed it. HSE06's differences within a host missed by 0.14 eV, nearly their own mean size, its only three in oxides were about 0.4 eV too shallow, and no gate oxide or silicon nitride was checked."], "members": [{"member": "(+1/0)", "HSE06": 0.74, "DD-r²SCAN": 0.65, "HISS": 0.93, "r²SCAN": 0.44}, {"member": "(0/-1)", "HSE06": 1.02, "HISS": 1.24, "r²SCAN": 0.76}]}, {"quantity": "the mean of the two charges' relaxation energies, in eV", "methods_and_checks": ["DFT, in supercells of 120 to 224 sites, with the screened hybrid HSE06, r²SCAN with 1/ε∞ of exact exchange (DD-r²SCAN), the middle-range hybrid HISS and plain r²SCAN. Each has its own band edges and its own curves, along the line between the two charges' minima. A small v is a vacancy. These missed their lab check: 20 in HSE06, mostly in GaN, were too large by 0.17 eV on average (53% of their mean), as an offset and not a factor, though changes within a host were good to 28%."], "members": [{"member": "(+1/0)"}, {"member": "(0/-1)"}]}, {"quantity": "the classical barrier to capturing an electron, in eV, where the level is in the gap and the curves give one under 2.5", "methods_and_checks": ["DFT, in supercells of 120 to 224 sites, with the screened hybrid HSE06, r²SCAN with 1/ε∞ of exact exchange (DD-r²SCAN), the middle-range hybrid HISS and plain r²SCAN. Each has its own band edges and its own curves, along the line between the two charges' minima. A small v is a vacancy. These missed their lab check: half of 16 in HSE06 were 0.12 to 2.3 eV where the measured activation energy is under 0.09, so a high one doesn't show that the real capture is slow."], "members": [{"member": "(+1/0)", "note": "HSE06's, DD-r²SCAN's, HISS's and r²SCAN's rest on an extended curve."}, {"member": "(0/-1)", "HSE06": 0.06, "DD-r²SCAN": 0.09, "r²SCAN": 0.01}]}, {"quantity": "the classical barrier to capturing a hole, in eV, where the level is in the gap and the curves give one under 2.5", "methods_and_checks": ["DFT, in supercells of 120 to 224 sites, with the screened hybrid HSE06, r²SCAN with 1/ε∞ of exact exchange (DD-r²SCAN), the middle-range hybrid HISS and plain r²SCAN. Each has its own band edges and its own curves, along the line between the two charges' minima. A small v is a vacancy. These missed their lab check: half of 16 in HSE06 were 0.12 to 2.3 eV where the measured activation energy is under 0.09, so a high one doesn't show that the real capture is slow."], "members": [{"member": "(+1/0)"}, {"member": "(0/-1)", "note": "HSE06's and DD-r²SCAN's rest on an extended curve."}]}]}